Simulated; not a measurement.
{"formula": "Ca2CuO2I", "space_group": "R-3m", "property": "refractive index and optical absorption", "method": {"name": "r²SCAN with spin–orbit coupling, by independent particles, with the shift that would give HSE06's gap without the coupling, and without excitons, local fields or phonons", "program": "dft", "known_error": "In our tests it missed 15 measured gaps of compounds of Tl, Pb or Bi by 0.4 eV on average, mostly too low, and eight refractive indices were 4% too high."}, "notes": ["Each transition is smeared by 0.1 eV, which limits how well an onset is placed.", "The onsets share the error of HSE06's gap. In our tests on 80 compounds of Cu or Ag, HSE06 missed the measured gap by 0.35 eV on average, and was usually too narrow.", "The remaining notes are on the crystal's structure and ground state.", "r²SCAN binds monovalent Cu in oxides too weakly against divalent Cu and the metal, by about 0.1 eV for each Cu atom in our test against measurement. So it makes Cu₂O unstable against CuO and Cu, though the real one is stable. r²SCAN binds monovalent Cu in halides too weakly against divalent Cu and the metal, by 0.3 to 0.5 eV for each Cu atom in our tests against measurement. So it makes the real CuCl, CuBr and CuI unstable, and halides with less Cu too stable.", "r²SCAN puts Cu's and Ag's filled d levels too high, so such a compound's gap is typically 0.8 to 1.5 eV too narrow, and can close.", "With spin–orbit coupling a gap in r²SCAN is usually too narrow, so it needn't be nearer the real one than the gap without."], "values": {"refractive_index_at_long_wavelengths": 2.01, "electronic_permittivity": 4.05, "refractive_index_at_589_nm": 2.09, "refractive_index_at_589_nm_by_polarisation": {"across c": 2.11, "along c": 2.04}, "birefringence_at_long_wavelengths": 0.046, "birefringence_at_589_nm": 0.07, "abbe_number": 17, "onset_of_direct_absorption_at_1_per_μm_eV": 3.78, "onset_above_band_gap_eV": 0.54, "onset_of_direct_absorption_at_10_per_μm_eV": 4.0, "direct_absorption_at_589_nm_per_μm": 0, "efficiency_of_an_ideal_solar_cell_0.5_μm_thick_by_direct_absorption_percent": 0.3}, "structure": {"cell": {"a": 3.851, "c": 28.872}, "sites": [["Ca", "6c", 0, 0, 0.2512], ["Cu", "3a", 0, 0, 0], ["O", "6c", 0, 0, 0.0623], ["I", "3b", 0, 0, 0.5]], "relaxed_in": "r²SCAN", "starting_structure": "a calculated one from the Alexandria database"}, "ground_state": {"method": "r²SCAN", "program": "dft", "energy_above_hull_meV_per_atom": 65, "magnetic_order": "none"}, "notes_on_the_results": {"notes": ["Every transition is moved up by 0.82 eV, which without the coupling would make the least direct gap 3.81 eV, as in HSE06. The coupling narrows r²SCAN's least direct gap by 0.15 eV, to 2.83 eV, which the shift makes 3.66 eV. It narrows r²SCAN's band gap by 0.31 eV, and the same change turns the 3.55 eV in HSE06 into 3.25 eV.", "The polarisations' onsets lie close together: their spread, from where one reaches 1 per μm to where all do, is 0.04 eV.", "Up to 11 eV, the mean ε₂, smoothed by 0.1 eV, has peaks of 4.5 at 4.4 eV and 6.2 at 8.5 eV.", "Without the coupling, by the same functional and shift, absorption would reach 1 per μm at 3.84 eV, which is 0.29 eV above its band gap of 3.55 eV; the index at 589 nm would be 2.09; the Abbe number would be 17.4; a film's efficiency would be 0.2%."]}, "run_times": {"this_property": ["r²SCAN single point (6 atoms, 100 k-points): 5 s on 4 vCPUs (Intel Xeon).", "HSE06 single point with band energies (6 atoms, 100 k-points, bands at 2 k-points): 18 s on 16 vCPUs (Intel Xeon).", "r²SCAN+SOC single point with band energies (6 atoms, 100 k-points, with a search for the band edges over many further k-points): 9 s on 16 vCPUs (Intel Xeon).", "r²SCAN+SOC single point with independent-particle optics (6 atoms, 121 k-points, 15,125-point k-mesh for the optics, 138 bands): 9.4 min on 16 vCPUs (Intel Xeon).", "r²SCAN single point with independent-particle optics (6 atoms, 121 k-points, 15,125-point k-mesh for the optics, 69 bands): 68 s on 16 vCPUs (Intel Xeon).", "r²SCAN single point with independent-particle optics (6 atoms, 169 k-points, 69 bands, k·p interpolation between the k-points): 21 s on 4 vCPUs (Intel Xeon).", "Together these used 3.0 vCPU-hours."]}}